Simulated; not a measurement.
{"formula": "Ag8SnSe6", "space_group": "Pmn2_1", "property": "a calculation that gave no result", "of": "the gap in a hybrid made for molecules, with unscreened exchange at long range", "method": {"name": "a long-range corrected hybrid, starting from the crystal as relaxed in r²SCAN", "program": "The DFT code and perhaps", "settings": {"hybrid": "LC-wPBE"}, "in_general": "CAM-B3LYP (Yanai et al., 2004) and LC-ωPBE (Vydrov and Scuseria, 2006) lack a crystal's screening. Spin–orbit coupling and zero-point motion are left out. Allowing for those, in our tests CAM-B3LYP's gaps were 1 to 3 eV too wide in semiconductors and main-group oxides, and LC-ωPBE's 4 to 5, reaching 5 and 7 with partly filled d shells. CAM-B3LYP was within about 1 eV in alkali halides and alkaline-earth fluorides. The DFT code gives the levels and the moments. Our own scripts find the band edges, taking levels between the k-mesh's points from a like hybrid of shorter range."}, "notes": ["Its times may leave out other runs that it had begun."], "structure": {"cell": {"a": 8.057, "b": 7.843, "c": 11.028}, "sites": [["Ag", "2a", 0, 0.1224, 0], ["Ag", "2a", 0, 0.2096, 0.4288], ["Ag", "4b", 0.2181, 0.6663, 0.0978], ["Ag", "4b", 0.212, 0.612, 0.8244], ["Ag", "4b", 0.1921, 0.0338, 0.2226], ["Sn", "2a", 0, 0.7486, 0.475], ["Se", "2a", 0, 0.3128, 0.2031], ["Se", "2a", 0, 0.5007, 0.6225], ["Se", "2a", 0, 0.7915, 0.9561], ["Se", "2a", 0, 1.0051, 0.613], ["Se", "4b", 0.2405, 0.2538, 0.8479]], "relaxed_in": "r²SCAN", "starting_structure": "a measured one from the Crystallography Open Database"}, "notes_on_the_results": {"notes": ["It was stopped before it finished."]}, "run_times": {"this_calculation": ["LC-ωPBE single point, 2 runs (30 atoms, 24 k-points): 5.7 to 6.3 min each on 32 vCPUs (AMD EPYC).", "The DFT code, double-range-separated hybrid single point with band energies, unfinished, 2 runs (30 atoms, 24 k-points, bands at 5 k-points): 10 to 15 h each on 32 vCPUs (AMD EPYC).", "Together these used 806 vCPU-hours."]}}